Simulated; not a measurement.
{"formula": "HfGe", "space_group": "P6_3/mmc", "property": "electric field gradients and quadrupole couplings", "method": {"name": "r²SCAN", "program": "dft", "known_error": "In our tests on 74 crystals, 83 quadrupole couplings of various elements lay typically 10% from the measured ones, and within 25% four times in five, though small ones can be far off."}, "notes": ["The gradients are for atoms at rest. Vzz is the tensor's principal value of largest size. A coupling is the size of eQVzz/h, for the isotope's tabulated quadrupole moment Q (Stone, IAEA, INDC(NDS)-0833, 2021).", "Spin–orbit coupling is left out, which can move the gradients at and beside Hf. In our tests it moved some heavy elements' by next to nothing, and Bi's in Bi₂Se₃ by over half."], "caution": "Some of these results are doubtful; see the notes after them.", "values": {"sites": {"Hf": {"Vzz_1e21_V_per_m2": -6.44, "asymmetry": 0.0, "isotope": "177Hf", "quadrupole_coupling_size_MHz": 525, "highest_NQR_line_MHz": 112}, "Ge": {"Vzz_1e21_V_per_m2": 13.7, "asymmetry": 0.0, "Vzz_axis": "along c (towards a neighbouring Ge)", "isotope": "73Ge", "quadrupole_coupling_size_MHz": 64.8, "highest_NQR_line_MHz": 10.8}}}, "structure": {"cell": {"a": 4.014, "c": 5.635}, "sites": [["Hf", "2c", "1/3", "2/3", 0.25], ["Ge", "2a", 0, 0, 0]], "relaxed_in": "r²SCAN", "starting_structure": "a calculated one from the Open Quantum Materials Database"}, "ground_state": {"method": "r²SCAN", "program": "dft", "energy_above_hull_meV_per_atom": 38, "magnetic_order": "none"}, "notes_on_the_results": {"notes": ["By Löwdin's projections, Ge's p orbital along the axis of Vzz holds 0.85 electrons, and the two across it 1.14 each on average. These counts move charge from anions to cations, so they compare only between sites with like neighbours, and to about 0.03 electron. In our tests such counts followed large changes of a gradient, but not always those of about 10%.", "At Hf, a coarser mesh of k-points may change the gradient by up to a quarter, or by 0.04 × 10²¹ V/m² where it is small.", "The remaining notes are on the crystal's structure and ground state.", "Another structure of this formula, one built by analogy with a form of ZrGe, in space group Pnma, lies 35 meV per atom below the crystal.", "Spin–orbit coupling takes the ground state's density of states at the Fermi level from 0.12 to 0.09 per eV per atom."]}, "run_times": {"this_property": ["r²SCAN single point with electric field gradients (4 atoms, 15,680 k-points): 18 s on 16 vCPUs (AMD EPYC).", "r²SCAN single point with electric field gradients (4 atoms, 6,000 k-points): 28 s on 4 vCPUs (AMD EPYC).", "r²SCAN single point (4 atoms, 3,468 k-points): 24 s on 4 vCPUs (AMD EPYC).", "Together these used 8.3 vCPU-minutes."]}}